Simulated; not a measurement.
{"formula": "CdNpO4", "space_group": "Cmmm", "property": "altermagnetism and spin splitting", "method": {"name": "r²SCAN+U (U = 1 eV on Np)", "program": "dft", "known_error": "Its classing of a given order agreed with a second analysis for all 137 antiferromagnets in our tests, so it is as sure as the calculated order and structure."}, "notes": ["These values belong to the calculated collinear order, which may well not be the real one, and another order would have others.", "The values leave out spin–orbit coupling.", "The remaining notes are on the crystal's structure and ground state.", "The moments on neptunium are the spins alone, without the orbital moment, which opposes the spin and is usually as large or larger. The real moments on neptunium, and their order, may be quite different, or they may vanish.", "With spin–orbit coupling a gap in r²SCAN+U is usually too narrow, so it needn't be nearer the real one than the gap without.", "r²SCAN+U can choose the wrong magnetic order, or give one to a crystal that really has none."], "values": {"is_altermagnet": false, "largest_spin_moment_within_a_sphere_μB": 0.96}, "structure": {"cell": {"a": 6.837, "b": 7.048, "c": 3.498}, "sites": [["Cd", "2a", 0, 0, 0], ["Np", "2c", 0.5, 0, 0.5], ["O", "4h", 0.2196, 0, 0.5], ["O", "4i", 0, 0.3187, 0]], "relaxed_in": "r²SCAN+U (U = 1 eV on Np)", "starting_structure": "a calculated one, made by putting other elements into a structure from the Materials Project or the Crystallography Open Database and relaxing it with the learned potential PET-OMat"}, "ground_state": {"method": "r²SCAN+U", "program": "dft", "energy_above_hull_meV_per_atom": 0, "magnetic_order": "antiferromagnetic"}, "notes_on_the_results": {"notes": ["In the calculated order, spins are opposed in all of the Np–Np pairs at 3.50 Å and in half at 4.91 Å. The real crystal's pattern can be another.", "It isn't an altermagnet, since a translation takes one spin's atoms to the other's, which makes the two spins' bands the same at every k-point. None of the orders that were searched is one."]}}